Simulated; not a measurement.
{"title": "HCl breaking the Si–Si back bond of (*Ge)(*Si)SiCl₂, on Si₀.₅Ge₀.₅(100)-(2×1), with one Cl on each dimer atom (after 1 Cl₂)", "sort": "cleavage of a back bond", "process": "chemical etching, by neutral molecules or atoms in a vacuum, with no ions, light or solvent", "equation": "(*Ge)(*Si)SiCl₂ + HCl(g) → (*Ge)SiCl₃ + *SiH", "notation": "A star marks an atom that is bound to the rest of the solid, a dot a dangling bond, and (g) one molecule or atom in the gas.", "surface": "Si₀.₅Ge₀.₅(100)-(2×1), with one Cl on each dimer atom. The surface had already been through (*Ge)(*GeCl)(*Si)SiCl + Cl₂(g) → (*Ge)(*Si)SiCl₂ + *GeCl₂. Each earlier step gave the lowest such product that a search found, whatever its barrier.", "molecules": ["HCl, hydrogen chloride"], "series": [{"series": "A molecule breaks one of a surface atom's bonds (the proton's relay: none; the surface: Si₀.₅Ge₀.₅(100)-(2×1), with one Cl on each dimer atom; the site: 1; the bond: to *Si (a back bond); the atom's end groups: Cl₂; the atom's bonds to the solid: 2; the earlier steps: 1 × Cl₂)", "what_changes": "the etchant", "here": "HCl"}, {"series": "A molecule breaks one of a surface atom's bonds (the etchant: HCl; the proton's relay: none; the surface: Si₀.₅Ge₀.₅(100)-(2×1), with one Cl on each dimer atom; the site: 1; the atom's end groups: Cl₂; the atom's bonds to the solid: 2; the earlier steps: 1 × Cl₂; the kind of bond: one to the solid)", "what_changes": "the bond", "here": "to *Si (a back bond)"}, {"series": "A molecule breaks one of a surface atom's bonds (the etchant: HCl; the proton's relay: none; the atom's end groups: Cl₂; the atom's bonds to the solid: 2; the earlier steps: 1 × Cl₂; the kind of bond: one to the solid)", "what_changes": "the surface and its site, and where an atom has unlike bonds the one that breaks", "here": "Si₀.₅Ge₀.₅(100)-(2×1), with one Cl on each dimer atom; site 1; (*Ge)(*Si)SiCl₂; bond to *Si (a back bond)"}, {"series": "A molecule breaks one of a surface atom's bonds (the etchant: HCl; the proton's relay: none; the surface: Si₀.₅Ge₀.₅(100)-(2×1), with one Cl on each dimer atom; the site: 1; the atom's end groups at first: Cl; the kind of bond: one to the solid; the earlier steps' gas: Cl₂)", "what_changes": "the number of earlier steps on that atom, and where an atom has unlike bonds the one that breaks", "here": "1, (*Ge)(*Si)SiCl₂, bond to *Si (a back bond)"}, {"series": "A molecule breaks one of a surface atom's bonds (the etchant: HX; the proton's relay: none; the surface: Si₀.₅Ge₀.₅(100)-(2×1), with one X on each dimer atom; the site: atom 49, (*Ge)(*Si)SiX₂; the bond: to *Si (a back bond); the atom's end groups: X₂; the atom's bonds to the solid: 2; the earlier steps: 1 × X₂)", "what_changes": "the halogen X", "here": "Cl"}], "method": {"slab": "The slab was cut from the bulk crystal, with 7 atomic layers and an H-capped back. The lowest 2 layers and their H are held. For this record DFT relaxed all but the 32 held atoms of the slab's 82 (Ge₂₈Si₂₈H₁₆Cl₁₀), in a periodic cell of 11.07 by 11.07 Å at 90° (1.22 nm²) that is 27.5 Å high.", "dft": "Plane-wave PAW DFT, with a cutoff of 510 eV (around which the plane waves fade out), a 2×2 mesh of k-points shifted from Γ by 0.5 and 0.5 of a step, Gaussian smearing of 0.01 eV and a dipole correction. Each gas is one molecule in a box, at the same cutoff. Structures were converged on r²SCAN+rVV10's own forces, to 0.03 eV/Å unless a doubt says otherwise, by our optimiser, in which a learned potential only chooses the next point. Each energy is then a single point with a search for lower electronic states, magnetic ones included. The values in HSE06-D3(BJ), rev-vdW-DF2 and RPBE are such single points on r²SCAN+rVV10's structures, and not those methods' own minima or saddles. RPBE has no dispersion term, so can put a state that dispersion binds, as it does a large adsorbed molecule, far too high.", "search": "Paths were searched with the potential PET-MAD (PET-MAD-S 1.6, learned from r²SCAN without spin), with D3(BJ) added. From 1 choice of reacting atoms it relaxed 284 poses with the bonds half made, tried to climb from 2 of them to saddles, and drove the bonds from 30 other starts, and found 28 paths, repeats included. 3 of the lowest paths were then tried in DFT. Each saddle has a negative curvature in DFT, and was followed down on both sides. A lower path, or another reaction altogether, may exist. Any barrier between the gas and the path's start wasn't searched for in DFT. Beside those counts, a second search from 22 new starts, with another learned potential, offered DFT one further path. The lowest product was also sought by a second search, from new starts. ", "clusters": "A value “on a cluster” is the slab's in HSE06-D3(BJ), plus the named method's less HSE06-D3(BJ)'s on H12Cl4Ge2Si4, which is cut from each structure around the reacting atoms, with H on its 11 cut bonds. A gas is its own cluster. Those runs are the DFT code's, all-electron and scalar-relativistic, with the functionals in x2c-TZVPPall with added diffuse functions, and with no counterpoise correction. CCSD(T) is on restricted Hartree–Fock orbitals, with a frozen core and frozen natural orbitals, in x2c-TZVPPall, and MP2 adds the step to x2c-QZVPPall with diffuse functions, without extrapolating. Whatever the cluster leaves out, such as most of a molecule's binding by dispersion, stays the hybrid's. As a test of the cut, the change from r²SCAN+rVV10 to HSE06-D3(BJ) in the barrier differs by 0.09 eV between cluster and slab, or 6% of that value.", "zero_point_terms": "They are harmonic, from the vibrations of 11 atoms at and around the reacting bonds, with all the others held.", "warnings": "The optimiser's points go through the program's interface for dynamics, which can warn of a trajectory's energy whenever the search jumps to an unrelated structure. A real change of electronic state at a given structure shows against its single point, and is then listed as a doubt."}, "known_errors": ["Where 17 saddles from the same search were set against experiments, mostly for small molecules on silicon and metals, r²SCAN+rVV10's energy from the gas was off by 0.38 eV on average (70% of their mean size), and too low in 16. Against seven measured activation energies of eliminations from silanes, halodisilanes and germanes in the gas, r²SCAN+rVV10 with zero-point terms was off by 0.18 eV on average (8%), and missed our mark on the changes between like reactions (0.28 eV off, or about 100% of their mean size). On those molecules ωB97M-V (7%) and CCSD(T) (5%) met our marks. The highest step of one atom's removal didn't predict the measured activation energies of eight whole etches of Si and SiO₂, and missed our mark. Three of those, all by halogens or their atoms, had a stage for which no path to a stable product was found, and the other five were off by 0.8 eV on average (about 80%).", "In a random 44 steps with a whole barrier, a harder search from another seed moved that by a mean 0.04 eV (3%), and lowered no highest saddle by over 0.05 eV, but in two it found only a barrier 0.3 or 0.5 eV (5 or 48%) higher. Of eight with a partial or stray path, it lowered one by 1.05 eV (75% of those barriers' mean). Of 11 with no barrier, it gave a saddle in one. ", "Energies are electronic ones, extrapolated to no smearing, with no zero-point, thermal or entropy terms and no spin–orbit coupling. They hold for this slab and coverage, and the slab's size wasn't varied for this case.", "A surface that earlier steps prepared may not be in its lowest form. "], "doubts": ["The alloy is one random arrangement, with each layer half Ge and every dimer Si–Ge, whereas Ge gathers at a real face.", "Some of these results are doubtful; see the notes after them."], "reacting_bonds": {"mechanism_searched": "The reacting Si atom gains Cl, and the Si atom from which it parts gains H.", "site_and_mechanism": "directly", "bonds_to_form": ["Si49–Cl83", "Si42–H84"], "bonds_to_break": ["Cl83–H84", "Si49–Si42"]}, "outcome": "Two saddles were found on the path. On the way other bonds change, and later change back (in intermediate 1, Cl74–H84 formed). A proton is held on the way by the surface's own Cl, so the surface helps this path as a base or a relay would. ", "values": [{"quantity": "barrier", "definition": "The energy of saddle 2 less that of the adsorbed complex. It's the path's largest rise from a minimum to a later saddle. The path itself starts 0.15 eV above the latter, and no barrier between those two was calculated.", "eV": {"r²SCAN+rVV10": 1.34, "CCSD(T) on a cluster": 1.55, "HSE06-D3(BJ)": 1.38, "rev-vdW-DF2": 1.36, "RPBE": 1.83, "ωB97M-V on a cluster": 1.43}, "agreement": "The slab's 3 methods with dispersion span 0.04 eV, or 3% of r²SCAN+rVV10's value.", "zero_point_term_to_add_eV": {"r²SCAN+rVV10": -0.07}}, {"quantity": "saddle's energy from the gas", "definition": "The energy of saddle 2 less that of the reactants apart. It's negative where the saddle lies below the gas's level.", "eV": {"r²SCAN+rVV10": 1.17, "CCSD(T) on a cluster": 1.38, "HSE06-D3(BJ)": 1.2, "rev-vdW-DF2": 1.2, "RPBE": 1.89, "ωB97M-V on a cluster": 1.26}, "agreement": "The slab's 3 methods with dispersion agree on the sign, and span 0.03 eV, or 3% of r²SCAN+rVV10's value. RPBE, without dispersion, has the same sign as r²SCAN+rVV10.", "zero_point_term_to_add_eV": {"r²SCAN+rVV10": -0.04}}, {"quantity": "reverse barrier", "definition": "The energy of saddle 2 less that of the path's end. It's the largest such rise on the way back from the path's end.", "eV": {"r²SCAN+rVV10": 2.3, "CCSD(T) on a cluster": 2.48, "HSE06-D3(BJ)": 2.25, "rev-vdW-DF2": 2.09, "RPBE": 2.11, "ωB97M-V on a cluster": 2.46}, "agreement": "The slab's 3 methods with dispersion span 0.21 eV, or 9% of r²SCAN+rVV10's value.", "zero_point_term_to_add_eV": {"r²SCAN+rVV10": -0.12}}, {"quantity": "largest rise", "definition": "Each method's own largest rise from one state to a later one, between the reactants and the products, among the states that it calculated. In r²SCAN+rVV10 it's from the adsorbed complex to saddle 2.", "eV": {"r²SCAN+rVV10": 1.34, "CCSD(T) on a cluster": 1.55, "HSE06-D3(BJ)": 1.38, "rev-vdW-DF2": 1.36, "RPBE": 1.89, "ωB97M-V on a cluster": 1.43}, "agreement": "The slab's 3 methods with dispersion span 0.04 eV, or 3% of r²SCAN+rVV10's value.", "zero_point_term_to_add_eV": {"r²SCAN+rVV10": -0.07}}, {"quantity": "adsorption energy", "definition": "The energy of the adsorbed complex less that of the reactants apart. It's negative where the gas binds, before it reacts. Only places near the reacting sites were searched.", "eV": {"r²SCAN+rVV10": -0.17, "CCSD(T) on a cluster": -0.17, "HSE06-D3(BJ)": -0.18, "rev-vdW-DF2": -0.16, "RPBE": 0.06, "ωB97M-V on a cluster": -0.17}, "agreement": "The slab's 3 methods with dispersion agree on the sign, and span 0.02 eV, or 12% of r²SCAN+rVV10's value. RPBE, without dispersion, has the opposite sign to r²SCAN+rVV10.", "zero_point_term_to_add_eV": {"r²SCAN+rVV10": 0.03}}, {"quantity": "reaction energy", "definition": "The energy of the path's end less that of the reactants apart. It's negative where the step releases energy. The product is the minimum in which this path ends, and may not be the lowest.", "eV": {"r²SCAN+rVV10": -1.13, "CCSD(T) on a cluster": -1.1, "HSE06-D3(BJ)": -1.05, "rev-vdW-DF2": -0.88, "RPBE": -0.23, "ωB97M-V on a cluster": -1.2}, "agreement": "The slab's 3 methods with dispersion agree on the sign, and span 0.25 eV, or 22% of r²SCAN+rVV10's value. RPBE, without dispersion, has the same sign as r²SCAN+rVV10.", "zero_point_term_to_add_eV": {"r²SCAN+rVV10": 0.08}}], "rate_constants": {"about": "log₁₀ of rates in s⁻¹ over one saddle at one site, by harmonic transition-state theory. Each takes its method's energies, and r²SCAN+rVV10's quantum vibrations of the atoms that the zero-point terms cover, with those under 50 cm⁻¹ raised to that. The spread is that of the methods with dispersion. It isn't the whole error, since tunnelling, other paths, anharmonic motion and the other atoms' entropy are left out. None is given where a barrier is too low for the theory, or from a molecule that the method binds by under 3kT. They haven't been checked against measurements, and aren't rates of growth or etching.", "tables": [{"of": "From the gas over saddle 2. It's for a free site and an ideal gas at 1 Torr, and holds while adsorbed molecules mostly desorb again. None is given where they would mostly fill the site.", "rates": [{"celsius": 25, "log10_per_second": {"r²SCAN+rVV10": -16.9, "CCSD(T) on a cluster": -20.4, "HSE06-D3(BJ)": -17.4, "rev-vdW-DF2": -17.5, "RPBE": -29.0, "ωB97M-V on a cluster": -18.4}, "spread_in_decades": 3.5}, {"celsius": 250, "log10_per_second": {"r²SCAN+rVV10": -8.7, "CCSD(T) on a cluster": -10.7, "HSE06-D3(BJ)": -9.0, "rev-vdW-DF2": -9.0, "RPBE": -15.6, "ωB97M-V on a cluster": -9.6}, "spread_in_decades": 2.0}, {"celsius": 600, "log10_per_second": {"r²SCAN+rVV10": -4.2, "CCSD(T) on a cluster": -5.4, "HSE06-D3(BJ)": -4.3, "rev-vdW-DF2": -4.4, "RPBE": -8.3, "ωB97M-V on a cluster": -4.7}, "spread_in_decades": 1.2}]}, {"of": "From the adsorbed complex over saddle 2. The molecule can desorb instead, so this doesn't rank gases by how readily they react.", "rates": [{"celsius": 25, "log10_per_second": {"r²SCAN+rVV10": -10.4, "CCSD(T) on a cluster": -13.9, "HSE06-D3(BJ)": -11.0, "rev-vdW-DF2": -10.7, "RPBE": null, "ωB97M-V on a cluster": -11.9}, "spread_in_decades": 3.5}, {"celsius": 250, "log10_per_second": {"r²SCAN+rVV10": -1.3, "CCSD(T) on a cluster": -3.3, "HSE06-D3(BJ)": -1.6, "rev-vdW-DF2": null, "RPBE": null, "ωB97M-V on a cluster": -2.1}}]}, {"of": "Backwards from the path's end over saddle 2.", "rates": [{"celsius": 25, "log10_per_second": {"r²SCAN+rVV10": -24.2, "CCSD(T) on a cluster": -27.2, "HSE06-D3(BJ)": -23.3, "rev-vdW-DF2": -20.6, "RPBE": -21.0, "ωB97M-V on a cluster": -26.9}, "spread_in_decades": 6.6}, {"celsius": 250, "log10_per_second": {"r²SCAN+rVV10": -8.1, "CCSD(T) on a cluster": -9.8, "HSE06-D3(BJ)": -7.6, "rev-vdW-DF2": -6.0, "RPBE": -6.2, "ωB97M-V on a cluster": -9.6}, "spread_in_decades": 3.8}, {"celsius": 600, "log10_per_second": {"r²SCAN+rVV10": 0.6, "CCSD(T) on a cluster": -0.4, "HSE06-D3(BJ)": 0.9, "rev-vdW-DF2": 1.8, "RPBE": 1.7, "ωB97M-V on a cluster": -0.3}, "spread_in_decades": 2.2}]}]}, "notes": ["A separate search over sites and conformers found no product of this equation alone that lies more than 0.05 eV below this path's."], "states": {"about": "All of these are r²SCAN+rVV10's, unless a key names another method. An atom's number is its place in the cell, and a bonded neighbour is any atom within about 1.3 times the sum of the covalent radii, which at a saddle can be a mere contact. Energies count from the surface before the step, with any arriving gas far away. An imaginary wavenumber is from DFT's curvature along a direction that the optimiser's model gave, so its size is a lower limit. Stiff vibrations are the harmonic ones above 1300 cm⁻¹, of the atoms around the reacting bonds alone. Bader's charges are left out where their basins were doubtful, and on a slab with covalent bonds between like atoms, where their signs can mislead. Löwdin's are on another scale, and are too positive by the electrons that their orbitals miss, as their mean shows. A slab's gap and edges are those of the whole thin slab at its k-points, surface states and underside included, so they aren't the material's own. Those points omit Γ, so they can overstate even the slab's gap, and serve only to compare states. Where a molecule has no bound empty level, its LUMO is a state of its box. The dipole is the whole cell's, and is positive where its positive end is on top.", "in_order": [{"state": "the surface before the step", "is": "a minimum", "lengths_Å": {"Si49–Si42": 2.34}, "bonded_neighbours_Å": {"Si42": "Si49 2.34, Si37 2.35, Si34 2.38, Ge50 2.41", "Si49": "Cl73 2.04, Cl81 2.06, Si42 2.34, Ge41 2.37"}, "loewdin_charges_e": {"Si42": -0.01, "Si49": 0.67, "mean of all atoms": 0.04}, "gap_eV": {"r²SCAN+rVV10": 1.39, "HSE06-D3(BJ)": 1.81}, "band_edges_from_the_vacuum_eV": {"r²SCAN+rVV10": {"highest_filled": -6.28, "lowest_empty": -4.89}, "HSE06-D3(BJ)": {"highest_filled": -6.56, "lowest_empty": -4.75}}, "dipole_e_Å": -0.89}, {"state": "the arriving gas", "is": "a molecule of HCl", "lengths_Å": {"Cl83–H84": 1.28}, "stiff_vibrations_per_cm": [2972], "bonded_neighbours_Å": {"Cl83": "H84 1.28", "H84": "Cl83 1.28"}, "loewdin_charges_e": {"Cl83": -0.19, "H84": 0.28, "mean of all atoms": 0.05}, "homo_lumo_gap_eV": {"r²SCAN+rVV10": 7.77, "HSE06-D3(BJ)": 8.29}}, {"state": "the adsorbed complex", "is": "a minimum off the path, the lowest that was found with the gas whole, which may lie at another site", "energy_eV": -0.17, "lengths_Å": {"Cl83–H84": 1.29, "H84–Cl78": 2.49, "Cl83–Cl75": 3.67}, "stiff_vibrations_per_cm": [2869], "bonded_neighbours_Å": {"Cl75": "Si51 2.04", "Cl78": "Ge54 2.19", "Cl83": "H84 1.29", "H84": "Cl83 1.29"}, "loewdin_charges_e": {"Cl75": -0.16, "Cl78": -0.22, "Cl83": -0.2, "H84": 0.25, "mean of all atoms": 0.04}, "gap_eV": {"r²SCAN+rVV10": 1.4, "HSE06-D3(BJ)": 1.82}, "dipole_e_Å": -1.07}, {"state": "the path's start", "is": "a minimum", "energy_eV": -0.02, "lengths_Å": {"Si49–Cl83": 4.54, "Si42–H84": 4.73, "Cl83–H84": 1.29, "Si49–Si42": 2.42}}, {"state": "saddle 1", "is": "a saddle", "energy_eV": 1.04, "lengths_Å": {"Si49–Cl83": 2.2, "Si42–H84": 3.34, "Cl83–H84": 1.79, "Si49–Si42": 3.05}, "angles_deg": {"H84–Cl83–Si49": 123, "Si42–Si49–Cl83": 83, "Cl83–H84–Si42": 81, "Si49–Si42–H84": 66}, "imaginary_wavenumber_per_cm": 83, "stiff_vibrations_per_cm": [1680], "bonded_neighbours_Å": {"Si42": "Si34 2.39, Si37 2.42, Ge50 2.40", "Si49": "Cl73 2.09, Cl81 2.09, Cl83 2.20, Ge41 2.43", "Cl83": "Si49 2.20", "H84": "Cl74 1.39"}, "loewdin_charges_e": {"Si42": -0.11, "Si49": 0.79, "Cl83": -0.16, "H84": 0.23, "mean of all atoms": 0.04}, "gap_eV": {"r²SCAN+rVV10": 1.19, "HSE06-D3(BJ)": 1.56}, "dipole_e_Å": -0.67, "other_bonds_since_the_reactants": "Cl74–H84 formed"}, {"state": "intermediate 1", "is": "a minimum", "energy_eV": 0.7, "lengths_Å": {"Si49–Cl83": 2.07, "Si42–H84": 3.62, "Cl83–H84": 2.18, "Si49–Si42": 3.83}, "other_bonds_since_the_reactants": "Cl74–H84 formed"}, {"state": "saddle 2", "is": "a saddle", "energy_eV": 1.17, "lengths_Å": {"Si49–Cl83": 2.03, "Si42–H84": 2.08, "Cl83–H84": 2.5, "Si49–Si42": 4.09}, "angles_deg": {"H84–Cl83–Si49": 110, "Si42–Si49–Cl83": 69, "Cl83–H84–Si42": 114, "Si49–Si42–H84": 65}, "imaginary_wavenumber_per_cm": 658, "bonded_neighbours_Å": {"Si42": "Si34 2.35, Si37 2.38, Ge50 2.37", "Si49": "Cl83 2.03, Cl81 2.04, Cl73 2.05, Ge41 2.44", "Cl83": "Si49 2.03", "H84": "Cl74 1.46"}, "loewdin_charges_e": {"Si42": -0.17, "Si49": 0.91, "Cl83": -0.17, "H84": 0.19, "mean of all atoms": 0.04}, "gap_eV": {"r²SCAN+rVV10": 1.34, "HSE06-D3(BJ)": 1.71}, "dipole_e_Å": -0.71, "other_bonds_since_the_reactants": "Cl74–H84 formed"}, {"state": "the path's end", "is": "a minimum", "energy_eV": -1.13, "lengths_Å": {"Si49–Cl83": 2.03, "Si42–H84": 1.48, "Cl83–H84": 2.73, "Si49–Si42": 4.18}, "stiff_vibrations_per_cm": [2218], "bonded_neighbours_Å": {"Si42": "H84 1.48, Si34 2.33, Si37 2.35, Ge50 2.39", "Si49": "Cl83 2.03, Cl81 2.04, Cl73 2.04, Ge41 2.44", "Cl83": "Si49 2.03", "H84": "Si42 1.48"}, "loewdin_charges_e": {"Si42": 0.17, "Si49": 0.91, "Cl83": -0.17, "H84": -0.07, "mean of all atoms": 0.04}, "gap_eV": {"r²SCAN+rVV10": 1.66, "HSE06-D3(BJ)": 2.07}, "dipole_e_Å": -0.86}]}, "structures": {"about": "Positions in Å of the reacting groups and the atoms that hold them, with the vacuum along +z. The minima and saddles are r²SCAN+rVV10's. The slab is periodic in its plane, so two bonded atoms may be printed a cell apart.", "the path's start": "Si34 5.58 8.25 12.71; Si37 8.31 5.45 12.46; Ge41 4.01 4.13 13.83; Si42 6.98 6.69 13.96; Si49 5.43 5.36 15.26; Ge50 8.85 7.71 15.12; Cl73 4.67 6.90 16.35; Cl74 8.36 8.33 17.16; Cl81 5.52 3.83 16.68; Cl83 6.45 6.25 19.59; H84 7.13 6.86 18.69", "saddle 1": "Si34 5.60 8.27 12.62; Si37 8.19 5.56 12.48; Ge41 4.14 4.04 14.02; Si42 6.70 6.69 14.03; Si49 4.94 5.18 16.01; Ge50 8.74 7.68 14.82; Cl73 2.95 5.64 16.42; Cl74 8.39 8.31 17.15; Cl81 5.19 3.53 17.28; Cl83 5.65 6.74 17.39; H84 7.23 7.55 17.22", "saddle 2": "Si34 5.60 8.30 12.56; Si37 8.17 5.55 12.43; Ge41 4.17 4.10 14.24; Si42 6.77 6.78 13.91; Si49 4.37 4.80 16.56; Ge50 8.81 7.79 14.60; Cl73 2.36 5.09 16.83; Cl74 7.81 8.21 16.74; Cl81 4.93 3.25 17.77; Cl83 5.19 6.47 17.40; H84 6.95 7.41 15.88", "the path's end": "Si34 5.54 8.36 12.52; Si37 8.29 5.54 12.32; Ge41 4.11 4.06 14.21; Si42 6.93 6.89 13.67; Si49 4.42 5.02 16.44; Ge50 8.69 7.78 15.02; Cl73 2.43 5.35 16.77; Cl74 8.19 8.40 17.03; Cl81 4.96 3.69 17.89; Cl83 5.32 6.81 16.78; H84 5.98 5.93 14.28"}, "notes_on_the_results": {"doubts": ["The layer is crowded, with a Cl of the reacting atom 3.00 Å from another atom's, and the energies include that strain or its relief."]}, "run_times": ["search for the lowest product with the learned potential PET-MAD and D3(BJ), 2 runs (82 to 84 atoms): 168 to 223 s each on 16 vCPUs (AMD EPYC).", "r²SCAN+rVV10 relaxation, with the learned potential PET-MAD choosing the steps, 16 runs (80 to 84 atoms): 36 to 241 s each on 16 vCPUs (AMD EPYC, AMD EPYC 9755, Intel Xeon, Intel Xeon 6975P-C).", "r²SCAN+rVV10 single point, with a search for lower electronic states, 22 runs (80 to 84 atoms): 72 to 260 s each on 16 vCPUs (AMD EPYC, AMD EPYC 9755, Intel Xeon).", "r²SCAN+rVV10 relaxation of a molecule in the DFT code, with the learned potential PET-MAD choosing the steps, 2 runs (2 atoms): 10 to 11 s each on 8 vCPUs (AMD EPYC).", "r²SCAN+rVV10 single point of a molecule in the DFT code, with a search for lower electronic states, 2 runs (2 atoms): 13 to 14 s each on 8 vCPUs (AMD EPYC).", "relaxations with the learned potential PET-MAD and D3(BJ) (82 atoms): 105 s on 8 vCPUs (AMD EPYC).", "search for the step's paths with the learned potential PET-MAD and D3(BJ), 2 runs (84 atoms): 1,819 to 2,683 s each on 16 vCPUs (AMD EPYC, Intel Xeon).", "starts for a second search with the learned potential PET-MAD and D3(BJ), 2 runs (84 atoms): 141 to 186 s each on 8 vCPUs (AMD EPYC).", "searches for saddles and their ends with a learned potential, and not DFT, 2 runs (84 atoms): 102 to 118 s each on one shared H100.", "r²SCAN+rVV10 search for saddles and their ends in the DFT code, with the learned potential PET-MAD choosing the steps, 2 runs (84 atoms): 1,873 to 2,366 s each on 16 vCPUs (Intel Xeon, Intel Xeon 6975P-C).", "rev-vdW-DF2 single point of a molecule in the DFT code, with a search for lower electronic states (2 atoms): 8 s on 8 vCPUs (AMD EPYC).", "RPBE single point of a molecule in the DFT code, with a search for lower electronic states (2 atoms): 5 s on 8 vCPUs (AMD EPYC).", "HSE06-D3(BJ) single point of a molecule in the DFT code, with a search for lower electronic states (2 atoms): 11 s on 8 vCPUs (AMD EPYC).", "ωB97M-V single point of a molecule in the DFT code, with a search for lower electronic states (2 atoms): 29 s on 8 vCPUs (AMD EPYC).", "rev-vdW-DF2 single point, with a search for lower electronic states, 3 runs (82 to 84 atoms): 63 to 170 s each on 16 vCPUs (AMD EPYC, Intel Xeon).", "RPBE single point, with a search for lower electronic states, 3 runs (82 to 84 atoms): 52 to 115 s each on 16 vCPUs (AMD EPYC, Intel Xeon).", "HSE06-D3(BJ) single point, with a search for lower electronic states (82 atoms): 18 s on one H200.", "ωB97M-V single point, with a search for lower electronic states (82 atoms): 43 s on one H200.", "HSE06-D3(BJ) single point, with a search for lower electronic states, 2 runs (84 atoms): 841 to 967 s each on 16 vCPUs (Intel Xeon).", "ωB97M-V single point, with a search for lower electronic states, 2 runs (84 atoms): 1,466 to 2,963 s each on 16 vCPUs (AMD EPYC, Intel Xeon).", "r²SCAN+rVV10 force constants by finite differences in the DFT code, 11 runs (82 to 84 atoms): 492 to 1,502 s each on 16 vCPUs (AMD EPYC, AMD EPYC 9755, Intel Xeon).", "r²SCAN+rVV10 force constants by finite differences in the DFT code (2 atoms): 21 s on 8 vCPUs (AMD EPYC).", "single points on a second search's paths with the learned potential PET-MAD and D3(BJ) (84 atoms): 50 s on 4 vCPUs (AMD EPYC).", "first guesses at the step's saddles with the learned potential PET-MAD and D3(BJ) (84 atoms): 128 s on 16 vCPUs (Intel Xeon).", "relaxations with a learned potential, and not DFT (84 atoms): 38 s on one shared H100.", "checks of the proposed structures with the learned potential PET-MAD and D3(BJ) (84 atoms): 22 s on 8 vCPUs (Intel Xeon).", "rev-vdW-DF2 single points on 3 structures in the DFT code, with a search for lower electronic states (84 atoms): 511 s on 16 vCPUs (Intel Xeon).", "RPBE single points on 3 structures in the DFT code, with a search for lower electronic states (84 atoms): 539 s on 16 vCPUs (Intel Xeon).", "HSE06-D3(BJ) single points on 3 structures in the DFT code, with a search for lower electronic states (84 atoms): 53 s on one H100.", "r²SCAN+rVV10 search for a saddle and its ends in the DFT code, with the learned potential PET-MAD choosing the steps, 2 runs (84 atoms): 782 to 969 s each on 16 vCPUs (AMD EPYC 9755).", "rev-vdW-DF2 single points on 4 structures in the DFT code, with a search for lower electronic states (84 atoms): 547 s on 16 vCPUs (AMD EPYC 9755).", "RPBE single points on 4 structures in the DFT code, with a search for lower electronic states (84 atoms): 393 s on 16 vCPUs (AMD EPYC 9755).", "HSE06-D3(BJ) single points on 4 structures in the DFT code, with a search for lower electronic states (84 atoms): 75 s on one H100.", "single points of a molecule or a capped cluster in HSE06-D3(BJ), ωB97M-V, r²SCAN+rVV10, in a triple-zeta basis, in the DFT code, 6 runs (2 to 22 atoms): 4 to 58 s each on 8 vCPUs (AMD EPYC, AMD EPYC 9755).", "CCSD(T) of a molecule or a capped cluster in a triple-zeta basis, with MP2 in a quadruple-zeta one, in the DFT code, 5 runs (20 to 22 atoms): 105 to 127 s each on 32 vCPUs (AMD EPYC 9755, Intel Xeon 6975P-C).", "CCSD(T) of a molecule or a capped cluster in a triple-zeta basis, with MP2 in a quadruple-zeta one, in the DFT code (2 atoms): 4 s on 8 vCPUs (AMD EPYC)."]}